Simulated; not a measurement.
{"formula": "CrSnSbO6", "space_group": "P-31c", "property": "altermagnetism and spin splitting", "method": {"name": "r²SCAN+U (U = 1 eV on Cr)", "program": "dft", "known_error": "Its classing of a given order agreed with a second analysis for all 137 antiferromagnets in our tests, so it is as sure as the calculated order and structure."}, "notes": ["These values belong to the calculated collinear order, which may well not be the real one, and another order would have others.", "The values leave out spin–orbit coupling.", "The remaining notes are on the crystal's structure and ground state.", "In our tests on oxides, the gap in r²SCAN with a U missed measured ones by 0.5 eV on average, and was about as often too wide as too narrow.", "r²SCAN+U can choose the wrong magnetic order, or give one to a crystal that really has none."], "values": {"is_altermagnet": false, "largest_spin_moment_within_a_sphere_μB": 2.42}, "structure": {"cell": {"a": 5.083, "c": 8.888}, "sites": [["Cr", "2c", "1/3", "2/3", 0.25], ["Sn", "2b", 0, 0, 0], ["Sb", "2d", "2/3", "1/3", 0.25], ["O", "12i", 0, 0.3425, 0.6302]], "relaxed_in": "r²SCAN+U (U = 1 eV on Cr)", "starting_structure": "a calculated one from the Alexandria database"}, "ground_state": {"method": "r²SCAN+U", "program": "dft", "energy_above_hull_meV_per_atom": 56, "magnetic_order": "antiferromagnetic"}, "notes_on_the_results": {"notes": ["In the calculated order, spins are opposed in 2/3 of the Cr–Cr pairs at 5.08 Å and in 1/3 at 5.33 Å. The real crystal's pattern can be another.", "It isn't an altermagnet, since a translation takes one spin's atoms to the other's, which makes the two spins' bands the same at every k-point. None of the orders that were searched is one.", "The remaining notes are on the crystal's structure and ground state.", "The crystal lies 56 meV per atom above another structure of this formula, one from the Materials Project in space group P4_2nm."]}}